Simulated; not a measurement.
{"formula": "Tl2PbHgBr4", "space_group": "C2/m", "property": "relaxed structure and formation energy", "method": {"name": "r²SCAN+rVV10", "program": "dft"}, "notes": ["A learned potential took the relaxation's first steps, and DFT finished it. No distortion of lower symmetry was looked for, except any that an order of spins or orbitals brings, so the crystal may be unstable against one.", "The values with spin–orbit coupling rest on a further run, with no atom moved. All the others leave it out. In our tests on four compounds of Pb, formation energies lay 0.12 eV per atom below measured enthalpies on average without the coupling, and 0.03 below with it.", "The hull is built from a list of measured and predicted phases of these elements, in the same method. Most of those were relaxed by a learned potential and then loosely by DFT, which in a few left the potential's cell as it was.", "Without spin–orbit coupling, which lowers free atoms of Tl, Pb, Bi and Po, the cohesive energy is too high.", "A label such as Br1 counts that element's sites, in the structure's order.", "The formation energy is relative to hcp Tl, fcc Pb, solid Hg and solid Br₂.", "Our list of phases has no other structure of this formula, so none was compared.", "Without spin–orbit coupling, the gap in r²SCAN+rVV10 of a halide of Tl or Pb is typically about 10% too narrow.", "With spin–orbit coupling a gap in r²SCAN+rVV10 is usually too narrow, so it needn't be nearer the real one than the gap without."], "structure": {"cell": {"a": 13.161, "b": 4.549, "c": 9.378, "beta": 111.14}, "sites": [["Tl", "4i", 0.1867, 0, 0.6984], ["Pb", "2a", 0, 0, 0], ["Hg", "2d", 0, 0.5, 0.5], ["Br", "4i", 0.1506, 0, 0.3273], ["Br", "4i", 0.3713, 0, 0.0673]], "relaxed_in": "r²SCAN+rVV10", "before_relaxation": {"source": "a calculated one from the Alexandria database", "space_group": "C2/m", "cell": {"a": 14.415, "b": 4.557, "c": 9.537, "beta": 111.64}, "sites": [["Tl", "4i", 0.202, 0, 0.7063], ["Pb", "2a", 0, 0, 0], ["Hg", "2d", 0, 0.5, 0.5], ["Br", "4i", 0.1497, 0, 0.3229], ["Br", "4i", 0.3774, 0, 0.0655]]}}, "values": {"formation_energy_eV_per_atom": -0.845, "energy_above_hull_meV_per_atom": 41, "cohesive_energy_eV_per_atom": 2.65, "band_gap_eV": 2.02, "gap_is_direct": false, "least_direct_gap_eV": 2.36, "density_g_per_cm3": 7.21, "volume_Å3_per_atom": 32.73, "magnetic_order": "none", "formation_energy_with_spin_orbit_eV_per_atom": -0.759, "band_gap_with_spin_orbit_eV": 1.82, "least_direct_gap_with_spin_orbit_eV": 2.14, "dimensions_of_bonding": 3, "is_polar": false, "nearest_neighbours_Å": {"Pb–Br": 2.99, "Tl–Br": 3.19, "Tl–Hg": 3.37}, "neighbours": {"Tl": "6 Br at 3.19 to 3.44 Å and 2 Hg at 3.37 Å", "Pb": "6 Br (2 at 2.99 and 4 at 3.04 Å) [PbBr₆ octahedron, angles 83 to 97°]", "Hg": "4 Tl at 3.37 Å", "Br1": "1 Pb at 2.99 Å and 3 Tl (2 at 3.19 and 1 at 3.34 Å)", "Br2": "2 Pb at 3.04 Å (97° apart) and 3 Tl (2 at 3.43 and 1 at 3.44 Å)"}, "lowest_mixture_of_other_formulas": [{"formula": "Tl3PbBr5", "space_group": "P2_12_12_1", "share_of_atoms": 0.675, "formation_energy_eV_per_atom": -1.0, "structure_is_from": "the Materials Project"}, {"formula": "TlPb2Br5", "space_group": "P2_1/c", "share_of_atoms": 0.2, "formation_energy_eV_per_atom": -1.051, "structure_is_from": "the Materials Project"}, {"formula": "Hg", "share_of_atoms": 0.125}], "energy_above_that_mixture_meV_per_atom": 41}, "notes_on_the_results": {"notes": ["Through its 6 Br, Tl shares edges with 6 Tl and 3 Pb, and corners with 3 Pb. Through its 6 Br, Pb shares edges with 6 Tl and 2 Pb, and corners with 6 Tl. That count leaves out Hg.", "No moments survive from a start with parallel spins.", "The band gap is indirect, from Γ to the zone-boundary point k = (0.5, 0.5, −0.5). The least direct gap lies at the zone-boundary point k = (0.5, 0.5, −0.5). Here k is in the reciprocal axes of the conventional cell."], "on_the_method": {"known_error": "On compounds with a large volume per atom in our tests, it missed measured formation enthalpies by 0.06 eV per atom and volumes by 1.7% on average. Its competing phases and elements may have used any of our builds. Put on one zero, their energies agreed within 0.13 meV per atom in nine of ten, but about one magnetic run in fifty ended in another state."}}, "run_times": {"relaxation_and_ground_state": ["The learned potential PET-MAD, first guess at the structure, which DFT may not use (8 atoms): 9 s on 4 vCPUs (AMD EPYC).", "r²SCAN+rVV10 single point, 2 runs (8 atoms): 7 s (30 k-points) and 25 s (36 k-points, spin-polarised) on 4 vCPUs (Intel Xeon).", "r²SCAN+rVV10 relaxation, 2 runs (8 atoms, 36 k-points): 14 s (2 steps) and 29 s (8 steps) on 4 vCPUs (Intel Xeon).", "r²SCAN+rVV10 relaxation (8 atoms, 144 k-points, 3 steps): 15 s on 16 vCPUs (Intel Xeon).", "r²SCAN+rVV10 single point with band energies (8 atoms, 36 k-points, bands at 90 k-points): 8 s on 16 vCPUs (Intel Xeon).", "r²SCAN+rVV10 single point with band energies (8 atoms, 36 k-points, bands at 28 k-points): 12 s on 4 vCPUs (Intel Xeon).", "r²SCAN+rVV10+SOC single point with band energies, 2 runs (8 atoms, 30 k-points): 12 s (bands at 10 k-points) and 14 s (with a search for the band edges over many further k-points) on 16 vCPUs (Intel Xeon).", "Together these used 19 vCPU-minutes."]}}